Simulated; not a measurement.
{"formula": "Sc2Pd4In3", "space_group": "P-3m1", "property": "Bader charges", "method": {"name": "r²SCAN, with Bader's analysis of the density", "program": "our DFT code", "known_error": "In our tests on over 100 crystals, our DFT code's and VASP's mean charges of an element differed by 0.01 e in the median, and by about 0.3 e at most, in perchlorates, where our DFT code's match a calculation with all the electrons."}, "notes": ["Sites are numbered by element in the order of the structure's list, and are given only where an element's atoms differ by 0.05 e or more.", "A Bader charge is not an oxidation state: in a salt it's usually smaller, and in an alloy it also counts how the atoms share the space.", "Our own script averages the atoms' charges, and gives any maximum of the density on a bond between two like atoms of a non-metal or metalloid to those atoms.", "Electrons between the atoms, as in an electride, count as an atom's unless the density has a maximum there."], "values": {"mean_charges_e": {"Sc": 1.62, "Pd": -0.94, "In": 0.18}, "charges_of_unlike_sites_e": {"Pd1": -0.89, "Pd2": -1.0, "In1": 0.33, "In2": 0.11}, "mean_basin_volumes_Å3": {"Sc": 10.9, "Pd": 20.8, "In": 19.2}}, "structure": {"cell": {"a": 4.645, "c": 8.716}, "sites": [["Sc", "2d", "1/3", "2/3", 0.2128], ["Pd", "2c", 0, 0, 0.3344], ["Pd", "2d", "1/3", "2/3", 0.8978], ["In", "1a", 0, 0, 0], ["In", "2d", "1/3", "2/3", 0.5814]], "relaxed_in": "r²SCAN", "starting_structure": "a calculated one from the Alexandria database"}, "ground_state": {"method": "r²SCAN", "program": "our DFT code", "energy_above_hull_meV_per_atom": 59, "magnetic_order": "none"}, "run_times": {"this_property": ["Our DFT code, r²SCAN single point with Bader charges (9 atoms, 648 k-points): 24 s on 4 vCPUs (AMD EPYC)."]}}